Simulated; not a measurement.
{"material": "amorphous SiO₂/largely crystalline HfO₂ with an oxide layer of 50% Ga and 50% Po", "family": "dipole layers between amorphous silica and largely crystalline hafnia", "design": {"dopant": "Ga", "codopant": "Po", "share": 50}, "added_cations_1e14_per_cm2": {"Ga": 3.63, "Po": 3.63}, "method": "Learned potentials made this structure. NEP89 quenched the two films, and PET-MAD relaxed them, and then, with every mass set to 25 u, melted the middle of the stack at 5000 K, held it at 3200 K for 4.5 ps, cooled it to 1400 K in 9 ps and then to 100 K, and relaxed it. r²SCAN at 500 eV (PAW, Γ point, dipole correction) then relaxed it for up to 12 steps, towards 0.12 eV/Å. Atoms tagged 0 stayed where the potentials put them, and those tagged 2 moved as one body. The undoped stacks' and crystalline oxides' values were calculated beforehand in the DFT code, with the same PAW files. A threshold shift is the vacuum step of a blank, which is the same stack with a layer of HfO₂, less this stack's.", "check_against_measurements": "This method missed its check: for six elements, differences between mean shifts were 0.32 V off, where 0.25 was allowed and predicting no change gives 0.44. That supports a large change's direction, and not its size. The other quantities are unchecked. No measured shift was compared for Ga. No measured shift was compared for Po.", "limits": "There is no silicon channel, gate metal or fixed charge, and the layer was put at the interface by hand. The potentials have no explicit long-range electrostatics. PET-MAD's energies favour large dipoles more than r²SCAN's do, so it probably exaggerates differences between layers. The slab's free faces can set its gap. The melt's height is fixed by an assumed volume for each oxide, which the added thickness mostly repeats.", "note": "This is one small glass. Its step scatters from glass to glass by 0.6 to 1.2 V, depending on the layer, so only the mean of many is a prediction. A state's shares are as the DFT code divides it among the atoms, and another division would give other shares.", "zero_of_the_shifts": "The blank only adds HfO₂ to HfO₂, which should shift nothing, yet its vacuum step lies 0.26 ± 0.05 V from that of the stack with no layer, for an unknown cause. So the zero of these shifts is unsure by about that much, and those from the blank were mostly more negative than the measured ones.", "threshold_shift_of_all_cells_V": {"mean": -0.516, "standard_error": 0.066, "cells": 127, "mean_from_the_stack_with_no_layer": -0.252}, "r2SCAN": {"vacuum_step_hafnia_less_silica_eV": -0.406, "slab_gap_eV": 2.883, "highest_filled_state_shares": {"O": 0.94, "Si": 0.0, "Hf": 0.06, "Ga": 0.0, "Po": 0.0}, "lowest_empty_state_shares": {"O": 0.49, "Si": 0.02, "Hf": 0.05, "Ga": 0.0, "Po": 0.44}, "threshold_shift_V": -0.048, "largest_force_left_eV_per_angstrom": 0.106, "dopants": {"Ga": {"effective_coordination_number": 4.32, "oxygen_bond_angstrom": 1.863, "share_of_its_oxygens_on_Si": 0.44, "share_of_its_oxygens_on_Hf": 0.56}, "Po": {"effective_coordination_number": 3.35, "oxygen_bond_angstrom": 2.066, "share_of_its_oxygens_on_Si": 0.21, "share_of_its_oxygens_on_Hf": 0.71}}, "Si_O_Si_bridges": 41, "oxygens_on_one_Si": 14, "O_O_bonds": 0}, "structure_from_the_learned_potentials": {"cell_angstrom": [10.5, 10.5, 30.0], "elements": "O O Si Si Si O O O Si O O Si O O Si O Si O Si Si O O O O O Si O Si O O O O Si O Si Si O O Si O O O O Si O O O O O O Si O O Si O O O O O O Si O Si O Si Si O O O Si Si O O O O O O O Hf O O Hf O Hf O Hf Hf O Hf O Hf Hf O O Hf O O O Hf O O O O O O Hf O O Hf O O Hf O O Hf O Hf O Hf O Hf Hf Hf O Hf O Hf O O O Hf O O O O O O O O O Hf O O Hf O Ga O O Po Ga O O Ga O O O O Po Po O O Ga Po O O O", "tags": "1110001110011001101110100001111000000010001001111010111100111110101110002211112111212211122112112221222112211121111121111221221112121211221111121111111111111111111111", "positions_angstrom": [[6.384, 2.027, 10.472], [9.395, 0.154, 11.242], [0.725, 6.201, 11.313], [5.177, 0.056, 7.212], [10.236, 8.836, 7.598], [8.065, 0.122, 8.911], [3.18, 8.896, 12.542], [1.917, 10.262, 10.678], [9.553, 10.363, 12.844], [1.141, 4.42, 7.992], [4.697, 5.555, 6.032], [1.267, 3.356, 12.04], [7.682, 8.769, 10.517], [2.021, 5.082, 5.627], [1.091, 3.98, 6.425], [1.126, 7.726, 11.679], [5.348, 0.783, 10.207], [6.965, 6.523, 7.175], [8.863, 9.768, 10.001], [4.936, 5.302, 9.762], [0.945, 6.181, 9.714], [5.476, 10.496, 8.775], [9.726, 5.887, 11.831], [4.266, 1.364, 6.813], [8.49, 2.088, 7.182], [3.159, 6.142, 6.157], [2.283, 10.496, 5.842], [6.384, 3.277, 11.515], [1.659, 4.972, 11.934], [1.591, 2.451, 10.717], [5.424, 10.241, 11.41], [9.384, 10.019, 6.802], [2.674, 8.983, 6.355], [4.204, 9.258, 6.933], [2.622, 1.268, 6.825], [8.585, 3.684, 6.839], [8.774, 4.814, 8.019], [2.877, 6.382, 7.745], [2.35, 1.188, 10.002], [6.706, 0.15, 6.606], [2.934, 7.616, 5.474], [1.292, 8.655, 7.187], [0.669, 0.35, 18.559], [8.154, 0.487, 7.333], [1.854, 2.555, 6.247], [7.828, 3.988, 11.502], [3.321, 5.085, 9.767], [8.683, 9.091, 13.186], [5.353, 4.432, 11.037], [9.471, 7.399, 7.405], [2.565, 1.811, 14.527], [7.084, 4.106, 6.248], [8.066, 6.538, 9.613], [6.788, 3.863, 17.045], [5.891, 2.914, 13.003], [9.705, 6.085, 16.48], [10.009, 3.853, 5.992], [5.543, 4.683, 8.395], [6.936, 6.896, 12.172], [5.392, 8.483, 13.666], [9.056, 4.493, 12.4], [7.887, 7.475, 15.159], [1.713, 9.227, 11.899], [2.164, 1.002, 8.385], [7.029, 7.283, 10.6], [2.068, 5.464, 8.808], [3.757, 2.594, 15.272], [3.898, 1.522, 10.243], [9.186, 1.179, 13.734], [8.352, 6.4, 8.038], [6.032, 5.204, 6.922], [10.206, 9.215, 9.179], [9.492, 3.274, 22.882], [1.986, 10.135, 22.263], [0.034, 2.911, 18.952], [1.655, 5.753, 18.564], [1.776, 1.637, 20.856], [8.457, 1.075, 17.779], [3.428, 8.535, 22.712], [3.227, 0.507, 13.835], [7.963, 3.948, 20.915], [7.178, 9.979, 18.523], [10.07, 8.619, 24.526], [6.065, 3.772, 21.701], [2.017, 1.54, 24.188], [3.198, 1.499, 22.525], [5.64, 2.175, 14.78], [5.14, 5.683, 21.692], [9.37, 8.198, 16.53], [4.246, 3.317, 22.678], [8.803, 1.356, 22.677], [0.583, 10.484, 20.517], [0.559, 8.506, 20.206], [6.927, 4.691, 23.422], [6.042, 0.122, 21.6], [9.409, 1.248, 20.752], [9.883, 6.969, 22.641], [7.329, 7.682, 24.453], [6.054, 6.555, 23.501], [5.778, 0.677, 17.413], [9.997, 10.11, 22.387], [1.621, 3.491, 22.388], [2.098, 8.587, 24.342], [6.809, 1.937, 22.309], [5.305, 6.415, 18.738], [0.743, 6.861, 24.102], [1.84, 6.75, 22.403], [4.451, 1.258, 20.809], [5.488, 7.69, 20.362], [2.792, 5.057, 20.609], [2.009, 4.966, 24.411], [4.846, 1.84, 18.909], [2.529, 7.097, 14.399], [0.677, 9.921, 12.988], [8.552, 2.571, 19.416], [8.696, 8.704, 18.203], [8.836, 5.178, 22.643], [3.737, 8.56, 16.404], [1.291, 3.592, 20.341], [5.207, 3.677, 19.887], [1.307, 6.757, 20.408], [3.14, 5.111, 22.702], [0.628, 3.323, 24.082], [2.819, 3.107, 18.817], [8.499, 8.478, 23.048], [10.012, 1.358, 24.37], [5.276, 6.874, 16.605], [0.07, 5.191, 20.864], [5.281, 3.469, 17.473], [7.496, 10.272, 23.046], [3.929, 4.882, 18.827], [10.033, 5.149, 24.423], [3.324, 0.742, 17.933], [5.513, 8.326, 22.264], [7.557, 6.826, 22.023], [5.053, 9.424, 19.331], [4.058, 6.702, 23.763], [4.424, 10.459, 22.95], [1.927, 2.759, 13.381], [7.145, 9.186, 20.475], [1.618, 1.817, 17.705], [9.603, 9.994, 15.736], [6.167, 8.577, 17.198], [0.804, 10.208, 23.976], [6.789, 1.271, 19.723], [4.518, 9.792, 17.546], [1.492, 1.198, 15.652], [7.942, 3.898, 18.11], [1.407, 5.533, 16.514], [8.313, 5.678, 15.333], [3.649, 5.651, 16.95], [1.096, 3.56, 16.554], [7.249, 8.118, 13.533], [3.429, 7.81, 20.774], [5.139, 6.149, 14.682], [7.25, 2.851, 15.815], [5.512, 6.836, 10.028], [2.109, 8.99, 15.182], [9.357, 1.47, 15.843], [10.177, 3.343, 12.219], [5.933, 0.383, 14.314], [4.737, 10.176, 13.071], [4.186, 6.871, 13.097], [0.919, 8.058, 16.547], [8.659, 4.643, 13.948], [6.795, 5.381, 16.413]]}, "structure_after_r2SCAN": {"cell_angstrom": [10.5, 10.5, 30.0], "elements": "O O Si Si Si O O O Si O O Si O O Si O Si O Si Si O O O O O Si O Si O O O O Si O Si Si O O Si O O O O Si O O O O O O Si O O Si O O O O O O Si O Si O Si Si O O O Si Si O O O O O O O Hf O O Hf O Hf O Hf Hf O Hf O Hf Hf O O Hf O O O Hf O O O O O O Hf O O Hf O O Hf O O Hf O Hf O Hf O Hf Hf Hf O Hf O Hf O O O Hf O O O O O O O O O Hf O O Hf O Ga O O Po Ga O O Ga O O O O Po Po O O Ga Po O O O", "tags": "1110001110011001101110100001111000000010001001111010111100111110101110002211112111212211122112112221222112211121111121111221221112121211221111121111111111111111111111", "positions_angstrom": [[6.426, 2.03, 10.397], [9.446, 0.124, 11.239], [0.819, 6.128, 11.345], [5.177, 0.056, 7.212], [10.236, 8.836, 7.598], [8.065, 0.122, 8.911], [3.359, 8.786, 12.56], [2.063, 10.107, 10.636], [9.704, 10.263, 12.818], [1.141, 4.42, 7.992], [4.697, 5.555, 6.032], [1.311, 3.252, 12.056], [7.7, 8.751, 10.505], [2.021, 5.082, 5.627], [1.091, 3.98, 6.425], [1.292, 7.61, 11.762], [5.402, 0.77, 10.203], [6.965, 6.523, 7.175], [8.874, 9.767, 10.0], [4.942, 5.271, 9.773], [0.967, 6.174, 9.736], [5.476, 10.496, 8.775], [9.808, 5.83, 11.843], [4.266, 1.364, 6.813], [8.49, 2.088, 7.182], [3.159, 6.142, 6.157], [2.283, 10.496, 5.842], [6.464, 3.256, 11.456], [1.721, 4.861, 11.921], [1.645, 2.297, 10.782], [5.568, 10.236, 11.401], [9.384, 10.019, 6.802], [2.674, 8.983, 6.355], [4.204, 9.258, 6.933], [2.622, 1.268, 6.825], [8.585, 3.684, 6.839], [8.774, 4.814, 8.019], [2.877, 6.382, 7.745], [2.409, 1.08, 10.009], [6.706, 0.15, 6.606], [2.934, 7.616, 5.474], [1.292, 8.655, 7.187], [1.367, 0.098, 18.587], [8.154, 0.487, 7.333], [1.854, 2.555, 6.247], [7.889, 3.999, 11.341], [3.329, 5.064, 9.756], [8.827, 8.98, 13.123], [5.364, 4.392, 11.054], [9.471, 7.399, 7.405], [2.756, 1.753, 14.462], [7.084, 4.106, 6.248], [8.079, 6.517, 9.612], [7.325, 3.567, 17.018], [6.109, 2.836, 12.968], [10.195, 5.878, 16.221], [10.009, 3.853, 5.992], [5.543, 4.683, 8.395], [6.98, 6.844, 12.161], [5.591, 8.434, 13.688], [9.11, 4.409, 12.296], [8.21, 7.263, 15.092], [1.887, 9.126, 11.921], [2.164, 1.002, 8.385], [7.051, 7.267, 10.591], [2.068, 5.464, 8.808], [3.988, 2.535, 15.156], [3.942, 1.471, 10.26], [9.358, 1.05, 13.749], [8.352, 6.4, 8.038], [6.032, 5.204, 6.922], [10.206, 9.215, 9.179], [10.228, 3.004, 22.909], [2.722, 9.865, 22.29], [0.671, 2.647, 19.0], [2.045, 5.563, 18.658], [2.472, 1.374, 20.886], [9.118, 0.801, 17.778], [4.165, 8.265, 22.739], [3.323, 0.537, 13.583], [8.651, 3.662, 20.899], [7.787, 9.728, 18.517], [10.807, 8.348, 24.554], [6.786, 3.505, 21.733], [2.753, 1.27, 24.215], [3.934, 1.228, 22.552], [5.914, 2.162, 14.782], [5.856, 5.41, 21.691], [9.794, 7.965, 16.382], [4.982, 3.047, 22.705], [9.54, 1.085, 22.705], [1.287, 10.228, 20.549], [1.196, 8.252, 20.265], [7.664, 4.421, 23.45], [6.77, -0.136, 21.663], [10.083, 0.963, 20.757], [10.619, 6.698, 22.668], [8.066, 7.411, 24.48], [6.79, 6.285, 23.529], [6.432, 0.438, 17.434], [10.733, 9.84, 22.414], [2.358, 3.22, 22.416], [2.834, 8.316, 24.369], [7.542, 1.674, 22.34], [5.908, 6.179, 18.737], [1.479, 6.591, 24.129], [2.576, 6.48, 22.43], [5.151, 0.992, 20.84], [6.124, 7.461, 20.364], [3.428, 4.829, 20.619], [2.746, 4.695, 24.438], [5.49, 1.554, 18.936], [2.919, 6.956, 14.44], [0.816, 9.84, 12.943], [9.19, 2.296, 19.432], [9.192, 8.353, 18.103], [9.573, 4.908, 22.67], [4.172, 8.318, 16.487], [1.946, 3.309, 20.395], [5.903, 3.398, 19.876], [1.832, 6.474, 20.517], [3.876, 4.841, 22.73], [1.365, 3.053, 24.11], [3.428, 2.883, 18.849], [9.236, 8.208, 23.075], [10.749, 1.088, 24.397], [5.777, 6.628, 16.618], [0.677, 4.861, 20.992], [5.807, 3.168, 17.423], [8.232, 10.001, 23.073], [4.6, 4.608, 18.924], [10.769, 4.879, 24.45], [3.968, 0.568, 17.806], [6.25, 8.056, 22.292], [8.3, 6.565, 22.06], [5.687, 9.18, 19.27], [4.795, 6.431, 23.79], [5.161, 10.189, 22.977], [1.908, 2.735, 13.472], [7.774, 8.939, 20.447], [2.217, 1.605, 17.712], [9.92, 9.793, 15.632], [6.669, 8.347, 17.085], [1.541, 9.938, 24.003], [7.456, 1.008, 19.733], [5.138, 9.57, 17.485], [1.828, 1.031, 15.667], [8.503, 3.548, 18.055], [1.947, 5.329, 16.642], [8.693, 5.476, 15.259], [4.142, 5.398, 17.047], [1.637, 3.39, 16.635], [7.449, 7.984, 13.566], [4.143, 7.598, 20.814], [5.531, 6.022, 14.666], [7.708, 2.571, 15.752], [5.52, 6.804, 10.065], [2.612, 8.804, 15.261], [9.77, 1.265, 15.8], [10.213, 3.25, 12.121], [5.948, 0.347, 14.378], [4.853, 10.128, 13.039], [4.54, 6.764, 13.119], [1.336, 7.936, 16.492], [8.648, 4.475, 13.822], [7.256, 5.102, 16.42]]}, "run_times": ["melt and quench of 2 cells with the learned potential PET-MAD, 64 runs (166 atoms): 2,006 to 6,921 s each on 4 vCPUs (AMD EPYC, Intel Xeon).", "r²SCAN relaxation, 128 runs (166 atoms): 451 to 1,874 s each on 16 vCPUs (AMD EPYC, Intel Xeon).", "HSE06 single point, 4 runs (166 atoms): 658 to 1,834 s each on 16 vCPUs (AMD EPYC, Intel Xeon)."]}